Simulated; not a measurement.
{"formula": "PdPt2Cu", "space_group": "P4/mmm", "property": "magnetic moments under pressure", "method": {"name": "r²SCAN, from cells of slightly less and more volume with the shape and atoms relaxed, at 0 K", "program": "dft", "known_error": "In our tests of r²SCAN on three strongly magnetic metals, the net moment's fall with pressure was within 12% of the measured one in two of them, but three times too small in YFe₂, and in 29 crystals whose d ln m/d ln V was 1 or more, another meta-GGA found no magnetic order in half, and typically differed by a factor of two in the rest."}, "notes": ["The values leave out spin–orbit coupling."], "caution": "The crystal's structure or ground state is in some doubt; see the notes after the results.", "structure": {"cell": {"a": 2.742, "c": 7.598}, "sites": [["Pd", "1a", 0, 0, 0], ["Pt", "2h", 0.5, 0.5, 0.2642], ["Cu", "1b", 0, 0, 0.5]], "relaxed_in": "r²SCAN", "starting_structure": "a calculated one, made by putting other elements into a structure from the Materials Project or the Crystallography Open Database and relaxing it with the learned potential PET-OMat"}, "values": {"log_moment_slope_with_log_volume": 9.46, "hydrostatic_bulk_modulus_GPa": 219}, "ground_state": {"method": "r²SCAN", "program": "dft", "energy_above_hull_meV_per_atom": 28, "magnetic_order": "ferromagnetic", "kind_of_order_is_decided_in_this_method": false}, "notes_on_the_results": {"notes": ["With 2% less and more volume (steps of 0.02 in ln V), and the shape and atoms relaxed, in the same magnetic order, the pressure changes by +4.61 and −4.14 GPa, which is a bulk modulus of 219 GPa. Each 1% of volume changes a by 0.28% and c by 0.43%.", "The integral of the spin density's size, which is 0.13 μB per atom, changes by −22.05% when squeezed and by +15.80% when stretched, so d ln m/d ln V is 9.46. The net moment changes by −0.102 and +0.073 μB per formula unit.", "The remaining notes are on the crystal's structure and ground state.", "Another structure of this formula, one built by analogy with a form of LiPdPt₂, in space group Imma, lies 28 meV per atom below the crystal.", "The magnetic order is undecided, since the lowest states are too close to rank with confidence. DFT often gives a metal weak moments that the real one lacks, so this one's may not be real.", "The moments vanish in a run with spin–orbit coupling, so the magnetic order that is given may exist only without it."]}, "run_times": {"this_property": ["r²SCAN relaxation in a fixed cell, 7 runs (4 atoms, 3,468 k-points, spin-polarised): from 12 s (2 steps) to 26 s (3 steps) on 16 vCPUs, summing to 2.2 min."]}}